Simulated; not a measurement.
{"formula": "Mn2RhSe4", "space_group": "Cm", "property": "orbital make-up of the electronic states", "method": {"name": "r²SCAN, with Löwdin's projections of the states", "program": "our DFT code", "known_error": "In our tests on 61 crystals, our DFT code and VASP agreed within 0.05 eV on a centre and 1 point on a share nine times in ten, but another choice of orbitals often changes a share by 10 to 60% of itself, and typically moves a centre by 0.1 eV, or by 0.3 for an early metal's d and 0.7 for a metal's p."}, "notes": ["Our DFT code projects the states on free atoms' orbitals, made orthogonal by Löwdin's method, and our own script averages over energy, so counts and shares are approximate.", "A shell's centre is the mean energy of the middle 80% of its filled states, over all its element's atoms, and its marks are the means around their 10% and 90% points. Its count includes its share of the bonds, so a formally empty shell has one too.", "Energies are from the Fermi level, and states are counted down to −12 eV, or −17 for Se 4p. A shell may have gaps between its marks, so its centre is a mean and needn't be a level. Weight in a distant band can pull a mark far out, and the centre too.", "Densities of states are of both spins, and are converged to about 5%, except beside narrow peaks and in dips. Those at the Fermi level are averaged over about 0.1 eV, so beside a steep edge they take in its tail.", "The rest of the states lies in shells that aren't named, such as most elements' outer s, or in no orbital, as between the atoms. Most metals' empty p shells aren't projected on, so their neighbours' counts and shares take in part of that weight.", "These states are calculated without spin–orbit coupling, which would split Se 4p.", "The remaining notes are on the crystal's structure and ground state.", "Without a U, r²SCAN can turn an insulating sulfide or selenide with moments into a metal, as r²SCAN did GaV₄S₈ in our tests, though most such metals had no gap in HSE06 either.", "r²SCAN can give a metal moments that are too large, or that the real one lacks, and can choose the wrong order."], "caution": "The crystal's structure or ground state is in some doubt; see the notes after the results.", "structure": {"cell": {"a": 13.415, "b": 3.702, "c": 6.446, "beta": 118.46}, "sites": [["Mn", "2a", 0, 0, 0], ["Mn", "2a", 0.2555, 0, 0.2825], ["Rh", "2a", 0.5129, 0, 0.5495], ["Se", "2a", 0.1311, 0, 0.8099], ["Se", "2a", 0.3842, 0, 0.731], ["Se", "2a", 0.6193, 0, 0.3087], ["Se", "2a", 0.894, 0, 0.2593]], "relaxed_in": "r²SCAN", "starting_structure": "a calculated one from the Open Quantum Materials Database"}, "values": {"filled_shells": {"Mn 3d": {"electrons_per_atom": 5.3, "centre_eV": -3.43, "lower_mark_eV": -4.9, "upper_mark_eV": -1.5}, "Rh 4d": {"electrons_per_atom": 8.0, "centre_eV": -2.77, "lower_mark_eV": -5.0, "upper_mark_eV": -1.0}, "Se 4p": {"electrons_per_atom": 4.6, "centre_eV": -3.55, "lower_mark_eV": -5.7, "upper_mark_eV": -1.0}}, "states_at_the_fermi_level_per_eV_per_atom": 0.32, "mean_states_per_eV_per_atom_in_ranges_from_the_fermi_level": {"−1.5 to 0 eV": 0.59, "−0.3 to 0 eV": 0.34, "0 to 0.3 eV": 0.24, "0 to 1.5 eV": 0.4}, "shares_at_the_fermi_level_percent": {"Se 4p": 57, "Mn 3d": 29, "Rh 4d": 9, "the rest": 5}, "states_at_the_fermi_level_per_eV_per_atom_of_its_element": {"Mn 3d": 0.33, "Rh 4d": 0.2, "Se 4p": 0.32}}, "ground_state": {"method": "r²SCAN", "program": "our DFT code", "energy_above_hull_meV_per_atom": 67, "magnetic_order": "antiferromagnetic"}, "notes_on_the_results": {"notes": ["Within 1.5 eV of the Fermi level the density of states, per eV and atom and averaged over about 0.1 eV, is highest (0.90) at −1.45 eV. Within 1.5 eV of the Fermi level it is lowest (0.21) at +0.15 eV.", "The remaining notes are on the crystal's structure and ground state.", "In its magnetic order, a distortion strains the crystal by up to 0.5% and shifts atoms by up to 0.03 Å, which is averaged out in the structure that is given."]}, "run_times": {"this_property": ["Our DFT code, r²SCAN single point with density of states (14 atoms, 252 k-points, 1,584-point k-mesh for the density of states, spin-polarised): 4.7 min on 16 vCPUs (AMD EPYC)."]}}